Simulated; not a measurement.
{"formula": "Li4P2S6", "space_group": "P-3m1", "property": "point defect", "of": {"defect": "Cl on S's site", "site": ["S", "6i", 0.2253, 0.7747, 0.2392]}, "method": {"name": "HSE06 supercell at one k-point, with the atoms held where r²SCAN left them after a search in PBEsol, and corrected for its size", "program": "VASP 6.6.1, with our DFT code for the band gap and the permittivities, and pydefect 0.10.1 for the correction"}, "notes": ["Charges from +1 to −1 were calculated, in a supercell of 72 atoms whose images lie 10.5 Å apart. There, at one mean-value k-point, away from Γ, VASP relaxed twelve defect structures with PBEsol, and then, with r²SCAN, the best at each charge that the defect held. A relaxation stops, often at its first step in the second functional, once it is predicted to gain under 4 meV more in the first or 8 meV in the second, and that gain is counted. One that runs out of steps may have up to 50 meV left. The size correction (after Kumagai and Oba) uses a static permittivity of 9.2 to 11.3 by axis. Of three sites it is on the one that is lowest at a charge of +1, by 0.01 and 0.02 eV in PBEsol. Its other charges were started only there, and on another site its levels may differ.", "Only the nearest neighbours are listed, so longer bonds may be left out.", "The remaining notes are on the crystal's structure and ground state.", "The gap in r²SCAN is typically 20 to 30% too narrow, by our tests."], "caution": "Some of these results are doubtful; see the notes after them.", "structure": {"cell": {"a": 10.541, "c": 6.608}, "sites": [["Li", "6g", 0.3331, 0, 0], ["Li", "6h", 0.3335, 0, 0.5], ["P", "2c", 0, 0, 0.3302], ["P", "2d", "1/3", "2/3", 0.1654], ["P", "2d", "1/3", "2/3", 0.8239], ["S", "6i", 0.1082, 0.8918, 0.7412], ["S", "6i", 0.2253, 0.7747, 0.2392], ["S", "6i", 0.4416, 0.5584, 0.7534]], "relaxed_in": "r²SCAN", "starting_structure": "a calculated one from the Materials Cloud three-dimensional crystals database, as copied in the data set Massive Atomic Diversity"}, "values": {"host_band_gap_eV": 3.72, "stable_charges": [1, 0, -1], "transition_levels": [{"charges": "+1/0", "above_valence_band_eV": 1.88, "below_conduction_band_eV": 1.85}, {"charges": "0/-1", "above_valence_band_eV": 1.9, "below_conduction_band_eV": 1.83}]}, "ground_state": {"method": "r²SCAN", "program": "our DFT code", "energy_above_hull_meV_per_atom": 0, "magnetic_order": "none"}, "notes_on_the_results": {"notes": ["VASP then ran HSE06 on three of the defect's structures and on the perfect cell, with the atoms held. Those are the states that were stable in r²SCAN or might become so, and the hybrid hasn't tested any other charge. The valence-band top is the perfect cell's highest level, moved by r²SCAN's step from its k-point to the true top, and the gap of 3.7 eV is HSE06's by our DFT code.", "As the Fermi level rises through the gap, the defect's charge goes from +1 to 0, then −1. (+1/0) lies 1.88 eV above the valence-band top and 1.85 eV below the conduction-band bottom. (0/−1) lies 1.90 eV above the valence-band top and 1.83 eV below the conduction-band bottom.", "Counting from the valence-band top, the study from r²SCAN's energies, in the same gap, has (+1/0) at 1.78 eV; (0/−1) at 2.04 eV.", "At a charge of +1, it has 1 P at 2.15 Å, where S had 1 P at 2.03 Å. At a charge of 0, with one unpaired electron and 62% of the atoms' spin on one P and one Cl, it has 4 Li at 2.49 Å and 1 P at 2.71 Å, where S had 1 P at 2.03 Å and 4 Li at 2.59 to 2.68 Å, and lies 0.4 Å off the site. At a charge of −1, it has 4 Li at 2.36 to 2.42 Å, where S had 1 P at 2.03 Å and 1 Li at 2.59 Å (of which 1 P is now 2.90 Å away), and lies 0.7 Å off the site.", "The charge 0 is stable by only 0.01 eV, which is within this method's error, so it may not be stable at all. HSE06 often makes so wide a gap too narrow, by a few tenths of an eV or, in the widest, by over 2 eV, so levels may lie further from one edge or both than is given, and one just inside the true gap may be missed.", "The remaining notes are on the crystal's structure and ground state.", "Learned potentials relaxed some other structures of this formula and put them higher, and DFT didn't calculate them, so one may still be lower."], "on_the_method": {"known_error": "Twenty donors' levels were 0.13 eV from measured ones on average, but the eight deeper than 0.1 eV were 0.3 off and the worst 1.2."}}, "run_times": {"this_property": ["Our DFT code, r²SCAN single point (36 atoms, 18 k-points): 13 s on 4 vCPUs (Intel Xeon).", "Our DFT code, HSE06 single point with band energies (36 atoms, 9 k-points, bands at 2 k-points): 2.0 min on 16 vCPUs (Intel Xeon).", "Our DFT code, r²SCAN single point with band energies (36 atoms, 36 k-points, bands at 4 k-points): 13 s on 16 vCPUs (AMD EPYC).", "Our DFT code, r²SCAN DFPT Γ-point phonons, permittivity and Born charges with their ground state (36 atoms, 18 k-points, further k-points of its own for the field's response): 63 s on 16 vCPUs (Intel Xeon).", "pydefect, finite-size charge corrections, 13 runs: 2 to 3 s each on 4 vCPUs (AMD EPYC), summing to 31 s.", "Its runs, timed or not, include those on the perfect crystal, and the semilocal search for the defect's structures."]}}